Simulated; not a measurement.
{"fragment": "SiF3", "formula": "SiF3", "face": "PtSi(011)", "about": "Part of a network of reactions for the thermal atomic layer deposition of PtSi on itself. The slab was cut from the crystal at rev-vdW-DF2's lattice (a = 5.657, b = 3.626, c = 5.967 Å), and is 8.2 Å thick, with its lowest 50% of atoms held and Si outermost. In rev-vdW-DF2 it had the lowest surface energy of 37 endings of 9 low-index faces that aren't polar, each in its smallest cell, at chemical potentials midway between those of the film's equilibria with its two neighbouring solids. In rev-vdW-DF2's tests of this slab with Cl, CO and an adatom, a finer k-mesh than the energies' moved an energy of adsorption by up to 0.02 eV (1.4%), and more held layers by 0.11 eV (9.7%), where the percentages are of those energies' mean size.", "method": "Plane-wave PAW DFT. rev-vdW-DF2 made the structures and vibrations, from starts that learned potentials proposed, and r²SCAN+rVV10, optB88-vdW and RPBE are single points on those structures. optB88-vdW is close kin to rev-vdW-DF2, so their agreement shows little, and RPBE has no dispersion, so it binds large fragments too weakly. A star marks what is adsorbed. Each fragment is alone in its cell on a clean face, where a film that grows is crowded and rough. Energies are electronic, with no zero-point energy unless they say so. The slab is Pt48Si48, with its lowest 48 atoms held, in a cell of 1.58 nm² by 25 Å, with a dipole correction. Its k-mesh is 2×2 shifted for structures and 2×2 shifted for energies, which are extrapolated from a Gaussian smearing of 0.2 eV. Each energy had a search for lower electronic states. rev-vdW-DF2's also tested for a magnet, and the other methods have spin only where it found one. Free molecules and solids were relaxed in rev-vdW-DF2 too, in cells and meshes of their own, and each method has one cutoff for them and the slab. Atoms count as bonded within 1.22 times the sum of their covalent radii plus 0.1 Å, and hollows of different stacking aren't told apart. Wavenumbers are with the slab held still, so by the reduced mass the stretch of a bond to one of its atoms is too low, by up to about half where that atom is much the lighter.", "search": "The learned potential PET-MAD relaxed 112 starts, which were made by docking it at random sites. It then tried 64 changes to the lowest. Another learned potential relaxed 144 more starts. DFT relaxed 5 of the proposed structures.", "known_errors": ["Against 9 binding energies of H, O and small molecules on Ru, Rh and Ir, derived from measurements, the mean absolute error was 0.33 eV (29% of the mean size) in rev-vdW-DF2, 0.49 (43%) in r²SCAN+rVV10, 0.33 (29%) in optB88-vdW and 0.29 (25%) in RPBE. In rev-vdW-DF2, all of them were too strong. RPBE's error is mostly that of NH₃ and two alkanes, which it binds too weakly or not at all. In rev-vdW-DF2, 7 differences between them of over 0.2 eV (0.61 on average) were 25% off, and 100% had the right sign. So rev-vdW-DF2 missed our pass mark (0.2 eV and 25%, with differences under 50% off and 85% right in sign). Trends between faces are barely tested. No measured case had a halogen, a precursor or a large ligand, or was on Mo or a compound.", "A random 75 early fragments were searched again, about three times as hard and from another seed. In rev-vdW-DF2 that found a state over 0.1 eV lower (3% of a mean formation energy) in 6 of them, by at most 0.8 eV. The larger ones among them had had about 50 to 65 starts on PET-MAD, where later ones have 112."], "first_starts_that_became_something_else_on_PET-MAD": {"SiF* + 2 F*": 2, "SiF2* + F*": 2}, "formation_energy_eV": {"reaction": "3 HF(g) + SiH4(g) → SiF3* + 3.5 H2(g)", "rev-vdW-DF2": -4.67, "r²SCAN+rVV10": -5.07, "optB88-vdW": -4.86, "RPBE": -3.95, "range": "1.12 eV, 24% of their mean size (0.40 eV without RPBE)", "signs": "agree"}, "in_rev-vdW-DF2": {"bonded": "Si to 1 Si", "bonds_to_the_slab_Å": {"Si2–Si(s)": [2.33]}, "own_bonds_Å": {"F1–Si2": 1.59, "Si2–F3": 1.59, "Si2–F4": 1.59}, "bader_charge_e": -0.21, "bader_charges_e": {"F1": -0.85, "Si2": 2.34, "F3": -0.85, "F4": -0.85}, "work_function_eV": {"clean": 5.07, "with_it": 5.36}, "largest_move_of_a_slab_atom_Å": 0.08, "wavenumbers_cm-1": "24 29 31 147 152 161 296 297 435 791 904 906", "structure_Å": "F1 0.00 0.00 2.95; Si2 1.16 0.76 2.15; F3 2.48 -0.13 2.30; F4 1.43 2.13 2.91; Si(s) 0.58 1.11 -0.08"}, "run_times": ["a search for a fragment's poses with the learned potential PET-MAD (100 atoms): 956 s on 16 vCPUs (Intel Xeon).", "relaxations with a learned potential, and not DFT (100 atoms): 19 s on one shared H100.", "rev-vdW-DF2 relaxation of a slab, 6 runs (96 to 100 atoms): 43 to 438 s each on 16 vCPUs (AMD EPYC, Intel Xeon).", "rev-vdW-DF2 single point on a slab, with a search for lower electronic states, 3 runs (96 to 100 atoms): 25 to 300 s each on 16 vCPUs (AMD EPYC).", "r²SCAN+rVV10 single point on a slab, with a search for lower electronic states, 2 runs (96 to 100 atoms): 137 to 516 s each on 16 vCPUs (AMD EPYC, Intel Xeon).", "optB88-vdW single point on a slab, with a search for lower electronic states, 2 runs (96 to 100 atoms): 42 to 57 s each on 16 vCPUs (AMD EPYC, Intel Xeon).", "RPBE single point on a slab, with a search for lower electronic states, 2 runs (96 to 100 atoms): 25 to 61 s each on 16 vCPUs (AMD EPYC, Intel Xeon).", "rev-vdW-DF2 force constants of an adsorbate by finite differences in the DFT code (100 atoms): 933 s on 16 vCPUs (Intel Xeon)."]}